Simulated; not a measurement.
{"formula": "Cu3Ir3S8", "space_group": "R-3m", "property": "optical response and colour of a metal", "method": {"name": "r²SCAN", "program": "dft", "known_error": "In our tests on 21 metals, its reflectance near 633 nm missed the measured one by 4 percentage points in the median, but by 19 to 28 in copper, TiN and AuAl₂, and in an earlier test by 38 in VN."}, "notes": ["The spectrum is that of independent particles, without local fields or spin–orbit coupling. The free electrons' damping isn't calculated, but taken as 0.1 eV. The transitions between bands are smeared by 0.1 eV, and their lifetimes, which would smooth peaks and dips, are left out.", "A reflectance is a flat surface's at normal incidence, and the colour is that of its mirror reflection in daylight. They and ε are means over polarisations. The film is free-standing and has that mean ε, and the sunlight is AM1.5G. The sphere is far smaller than the wavelength, and a value for a range is a mean over photon energy. The dip is the lowest clear local minimum from 390 to 750 nm, and its place is only rough.", "r²SCAN puts the filled d bands of Cu too high, so any transitions from them begin too low, in a true metal by some tenths of an eV.", "The lowest plasmon is taken as the first energy at which ε₁ rises through zero with an ε₂ under 2, or under 5 if that zero is sharp. The strongest peak of energy loss can lie far higher. Over 8 eV ε₁ often grazes zero, so the plasmon can be many eV wide, and another zero could have counted. Its energy hasn't been tested against measurement."], "values": {"unscreened_plasma_energy_of_free_electrons_eV": 1.39, "least_unscreened_plasma_energy_over_polarisations_eV": 1.33, "polarisation_of_plasmon_and_onset": "along c", "lowest_plasmon_eV": 21.82, "interband_onset_eV": null, "reflectance_percent": {"450 nm": 33, "550 nm": 32, "633 nm": 31, "650 nm": 30}, "permittivity_at_633_nm": {"ε1": 7.1, "ε2": 7.2}, "dip_in_reflectance": {"wavelength_nm": 700, "reflectance_percent": 28}, "interband_ε2": {"0.5 eV": 44, "0.75 eV": 14, "1 eV": 11, "1.25 eV": 11, "1.5 eV": 9.5, "2 eV": 7.3, "3 eV": 9.4, "5 eV": 5.7}, "colour_CIELAB": {"L*": 63, "a*": -1, "b*": -2, "C*": 2}, "sunlight_absorbed_by_an_opaque_piece_percent": 62, "daylight_through_a_10_nm_film_percent": 49, "width_of_hyperbolic_range_eV": 0.0, "absorption_of_a_small_sphere_in_water_um2_per_um3": {"400 to 700 nm": 12, "700 to 1350 nm": 9.7}, "mean_interband_ε2_from_800_to_2500_nm": 15}, "structure": {"cell": {"a": 7.003, "c": 16.779}, "sites": [["Cu", "3a", 0, 0, 0], ["Cu", "6c", 0, 0, 0.3786], ["Ir", "9d", 0.5, 0, 0.5], ["S", "6c", 0, 0, 0.2404], ["S", "18h", 0.1551, 0.8449, 0.0878]], "relaxed_in": "r²SCAN", "starting_structure": "a calculated one from the Alexandria database"}, "ground_state": {"method": "r²SCAN", "program": "dft", "energy_above_hull_meV_per_atom": 44, "magnetic_order": "none"}, "notes_on_the_results": {"notes": ["The free electrons' plasma energy is 1.39 eV (1.3 across c and 1.5 along c). The plasmon is given for light polarised along c, where the crystal conducts best. That polarisation's ε₁ first rises through zero at 1.04 eV, but with an ε₂ of 5.5 that is too damped to count as a plasmon. The lowest zero that is sharp, or has little loss, is the plasmon at 21.82 eV.", "Up to 8 eV, the mean ε₂ of the transitions between bands has local peaks of 11 at 3.3 eV and 8.1 at 6.6 eV. For light polarised along c, the ε₂ of the transitions between bands is already over 1 at 0.3 eV, the lowest energy that is looked at, so no onset is given. A clear window, in which it stays under 1 just above the plasmon, is looked for only where the plasmon lies under 5 eV.", "At 633 nm, depending on the polarisation, it reflects 28% across c and 36% along c, a contrast of 8 points.", "Between 0.5 and 5 eV, a small sphere of it in water absorbs with its most prominent peak at 3.88 eV, where its cross-section for each volume is 33 μm² per μm³ and ε is 2.6 + 5.2i. The sphere's plasmon needs ε₁ near −3.5 and a small ε₂.", "From 0.80 eV to 1.04 eV, ε₁ is negative for one polarisation and positive for another. But to count as hyperbolic it has to be larger in size than ε₂ in both, and no such range is 0.05 eV wide. Within that stretch it comes nearest at 1.01 eV, where ε is 1.9 + 13i across c and −0.93 + 5.5i along c."]}, "run_times": {"this_property": ["r²SCAN single point with independent-particle optics (14 atoms, 7×7×7 k-mesh, 166 bands, k·p interpolation between the k-points): 2.2 min on 4 vCPUs (AMD EPYC)."]}}